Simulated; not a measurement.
{"formula": "NbPtGa", "space_group": "F-43m", "property": "orbital make-up of the electronic states", "method": {"name": "r²SCAN, with Löwdin's projections of the states", "program": "our DFT code", "known_error": "In our tests on 61 crystals, our DFT code and VASP agreed within 0.05 eV on a centre and 1 point on a share nine times in ten, but another choice of orbitals often changes a share by 10 to 60% of itself, and typically moves a centre by 0.1 eV, or by 0.3 for an early metal's d and 0.7 for a metal's p."}, "notes": ["Our DFT code projects the states on free atoms' orbitals, made orthogonal by Löwdin's method, and our own script averages over energy, so counts and shares are approximate.", "A shell's centre is the mean energy of the middle 80% of its filled states, over all its element's atoms, and its marks are the means around their 10% and 90% points. Its count includes its share of the bonds, so a formally empty shell has one too.", "Energies are from the valence-band top, and states are counted down to −12 eV, or −17 for Nb 4d, Ga 4s and Ga 4p. A shell may have gaps between its marks, so its centre is a mean and needn't be a level. Weight in a distant band can pull a mark far out, and the centre too.", "The shares of the highest filled and the lowest empty state are means over any states that are degenerate with them. Those within 0.3 eV can differ, since a flatter band nearby can outweigh that state.", "The rest of the states lies in shells that aren't named, such as most elements' outer s, or in no orbital, as between the atoms. Most metals' empty p shells aren't projected on, so their neighbours' counts and shares take in part of that weight.", "These states are calculated without spin–orbit coupling, which would split Pt 5d.", "The remaining notes are on the crystal's structure and ground state.", "In an intermetallic compound, boride, carbide or silicide of a transition metal, the gap in r²SCAN can be too wide as well as too narrow.", "With spin–orbit coupling a gap in r²SCAN is usually too narrow, so it needn't be nearer the real one than the gap without."], "structure": {"cell": {"a": 6.027}, "sites": [["Nb", "4a", 0, 0, 0], ["Pt", "4c", 0.25, 0.25, 0.25], ["Ga", "4b", 0.5, 0.5, 0.5]], "relaxed_in": "r²SCAN", "starting_structure": "a calculated one from the Alexandria database"}, "values": {"filled_shells": {"Nb 4d": {"electrons_per_atom": 4.1, "centre_eV": -2.35, "lower_mark_eV": -5.7, "upper_mark_eV": -0.6}, "Pt 5d": {"electrons_per_atom": 8.7, "centre_eV": -4.32, "lower_mark_eV": -5.5, "upper_mark_eV": -3.0}, "Ga 4s": {"electrons_per_atom": 1.2, "centre_eV": -6.55, "lower_mark_eV": -8.4, "upper_mark_eV": -2.5}, "Ga 4p": {"electrons_per_atom": 2.4, "centre_eV": -2.59, "lower_mark_eV": -5.6, "upper_mark_eV": -0.4}}, "shares_within_0.3_eV_of_the_valence_band_top_percent": {"Ga 4p": 69, "Nb 4d": 18, "Pt 5d": 7, "the rest": 6}, "shares_within_0.3_eV_of_the_conduction_band_bottom_percent": {"Nb 4d": 89, "Ga 4p": 7, "Pt 5d": 2, "the rest": 2}, "shares_of_the_highest_filled_state_percent": {"Ga 4p": 79, "Pt 5d": 13, "Nb 4d": 2, "the rest": 6}, "shares_of_the_lowest_empty_state_percent": {"Nb 4d": 99, "the rest": 1}}, "ground_state": {"method": "r²SCAN", "program": "our DFT code", "energy_above_hull_meV_per_atom": 0, "magnetic_order": "none"}, "run_times": {"this_property": ["Our DFT code, r²SCAN single point with density of states (3 atoms, 9×9×9 k-mesh, 16×16×16 k-mesh for the density of states): 11 s on 4 vCPUs (AMD EPYC)."]}}